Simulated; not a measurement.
{"step": "Sc(Me-amd)2* + H* → Sc(Me-amd)* + HMe-amd*", "abbreviations": {"HMe-amd": "N,N'-dimethylacetamidine, C4H10N2", "Me-amd": "N,N'-dimethylacetamidinate, C4H9N2"}, "face": "ScSi(010)", "about": "Part of a network of reactions for the thermal atomic layer deposition of ScSi on itself. The slab was cut from the crystal at rev-vdW-DF2's lattice (a = 3.975, b = 9.870, c = 3.658 Å), and is 7.6 Å thick, with its lowest 50% of atoms held and Sc and Si outermost. In rev-vdW-DF2 it had the lowest surface energy of 26 endings of 9 low-index faces that aren't polar, each in its smallest cell, at chemical potentials midway between those of the film's equilibria with its two neighbouring solids. In rev-vdW-DF2's tests of this slab with Cl, CO and an adatom, a finer k-mesh than the energies' moved an energy of adsorption by up to 0.01 eV (0.6%), a wider cell (where the site was the same) by 0.007 eV (0.3%), and more held layers by 0.02 eV (1.1%), where the percentages are of those energies' mean size. Its low work function can bring the program's warning of density in the vacuum, but 7.5 Å more vacuum moved the energies of HN(CH₃)₂, CH₃ and Br by at most 0.001 eV (0.1% of their binding).", "method": "Plane-wave PAW DFT in our DFT code. rev-vdW-DF2 made the structures and vibrations, from starts that learned potentials proposed, and r²SCAN+rVV10, optB88-vdW and RPBE are single points on those structures. optB88-vdW is close kin to rev-vdW-DF2, so their agreement shows little, and RPBE has no dispersion, so it binds large fragments too weakly. A star marks what is adsorbed. Each fragment is alone in its cell on a clean face, where a film that grows is crowded and rough. Energies are electronic, with no zero-point energy unless they say so. The slab is Sc44Si44, with its lowest 44 atoms held, in a cell of 1.60 nm² by 25 Å, with a dipole correction. Its k-mesh is 2×2 shifted for structures and 2×2 shifted for energies, which are extrapolated from a Gaussian smearing of 0.2 eV. Each energy had a search for lower electronic states. rev-vdW-DF2's also tested for a magnet, and the other methods have spin only where it found one. Wavenumbers are with the slab held still, so by the reduced mass the stretch of a bond to one of its atoms is too low, by up to about half where that atom is much the lighter. Reactants and products are each at their lowest found, and apart, from runs that aren't among those timed here. Atoms count as bonded within 1.22 times the sum of their covalent radii plus 0.1 Å, and hollows of different stacking aren't told apart.", "search": "The learned potential PET-MAD began 32 scans, and refined the lowest, which it also tried at 24 other places. Another learned potential climbed from 32 copies of the lowest tops. DFT tried 3 of the lowest paths, and a lower one may exist. Moves between sites and conformers are taken to be faster than the step. One calculator jumped between all these structures, which is the likely cause of any warning on its trajectory's energy.", "known_errors": ["Against 15 barriers of small molecules on Ru, Rh, Ir and NiAl, derived from measurements (three are those of functionals that match molecular beams, one of them RPBE), the mean absolute error was 0.41 eV (46% of the mean size) in rev-vdW-DF2, 0.50 (55%) in r²SCAN+rVV10, 0.35 (39%) in optB88-vdW and 0.16 (18%) in RPBE. On average rev-vdW-DF2 put the 7 from the gas 0.56 eV (77%) too low, the 5 splittings on the surface 0.29 eV (31%) too low and the 3 recombinations 0.28 eV (22%) too high. In rev-vdW-DF2, 29 differences between them of over 0.2 eV (0.87 on average) were 58% off, and 86% had the right sign. So rev-vdW-DF2 missed our pass mark (0.2 eV and 25%, with differences under 50% off and 85% right in sign). RPBE met it. Trends between faces are barely tested. No measured case had a halogen, a precursor or a large ligand, or was on Mo or a silicide.", "In all 26 whole reactions that were checked against tabulated enthalpies (of metal halides, carbonyls and RuO₄), all four methods put the way from the gaseous precursor to the film too far uphill, by a mean 1.6 to 1.9 eV a molecule (47% to 57% of the mean size). Their spread doesn't show this error, and how it's shared among the steps is unknown.", "A random 162 steps were searched again on PET-MAD alone, about three times as hard and from another seed. In rev-vdW-DF2 its top was over 0.1 eV lower (about 14% of a typical barrier) in 24, and that much higher in 11. Only 10 of the lower ones were converged saddles that lead to the products, and those were at most 0.5 eV lower.", "As a test of the program alone, VASP made r²SCAN+rVV10 single points on the same structures for 1099 steps of smaller fragments without spin. Its barriers differed from our DFT code's by a mean 0.004 eV (0.6% of their mean size), and by at most 0.03."], "outcome": "The top is a saddle that was converged on DFT's forces, with a negative curvature along its mode. DFT relaxations from its two sides gave the structures before and after it. Those could stop at 0.05 eV/Å, so either may be a shelf and no true minimum. It's the highest point of a path of several stages, not all of which DFT followed.", "top_above_the_reactants_eV": {"rev-vdW-DF2": 2.88, "r²SCAN+rVV10": 2.95, "optB88-vdW": 2.95, "RPBE": 2.65, "range": "0.30 eV, 10% of their mean size (0.07 eV without RPBE)"}, "reaction_energy_eV": {"rev-vdW-DF2": 2.55, "r²SCAN+rVV10": 2.53, "optB88-vdW": 2.6, "RPBE": 2.18, "range": "0.42 eV, 17% of their mean size (0.07 eV without RPBE)", "signs": "agree"}, "rates": {"about": "By transition-state theory, at kT/h over the highest in free energy of the top and the two sides, with no tunnelling, diffusion or count of equivalent paths. Where two fragments meet, a constant is per site, and is to be multiplied by both coverages. The adsorbate's atoms vibrate harmonically on a rigid slab, with imaginary modes and those under 50 cm⁻¹ raised to that, which understates the entropy of what is loosely bound.", "°C": [200, 300, 400], "forward": {"rev-vdW-DF2_zero_point_change_to_the_top_eV": 0.12, "rev-vdW-DF2_prefactor_over_the_top_at_300_°C_per_s": "1.0e+13", "log10_rate_constant_per_s": {"rev-vdW-DF2": [-18.9, -13.3, -9.4], "r²SCAN+rVV10": [-19.7, -14.0, -10.0], "optB88-vdW": [-19.7, -14.0, -10.0], "RPBE": [-16.5, -11.4, -7.8], "range": [3.2, 2.6, 2.2], "range_without_RPBE": [0.8, 0.7, 0.6]}}, "backward": {"rev-vdW-DF2_zero_point_change_to_the_top_eV": -0.01, "rev-vdW-DF2_prefactor_over_the_top_at_300_°C_per_s": "8.3e+12", "log10_rate_constant_per_s": {"rev-vdW-DF2": [9.5, 10.1, 10.6], "r²SCAN+rVV10": [8.5, 9.3, 9.9], "optB88-vdW": [9.4, 10.0, 10.5], "RPBE": [8.0, 8.9, 9.5], "range": [1.5, 1.2, 1.1], "range_without_RPBE": [1.0, 0.8, 0.7]}}}, "in_rev-vdW-DF2": {"apart": {"Sc(Me-amd)2*": "Sc to 4 Sc and 1 Si; N to 1 Sc (×4)", "H*": "H to 2 Sc", "Sc(Me-amd)*": "Sc to 4 Sc and 1 Si; N to 1 Sc (×2)", "HMe-amd*": "N to 1 Sc (×2); C to 2 Sc"}, "along_the_path": {"before": {"eV_against_the_top_on_the_structures_mesh": -0.41, "parting_Sc1–N21_Å": 2.24, "forming_N27–H32_Å": 1.04, "bonded": "Sc to 4 Sc and 1 Si; N to 1 Sc (×3); C to 2 Sc"}, "top": {"eV_against_the_top_on_the_structures_mesh": 0.0, "parting_Sc1–N21_Å": 3.18, "forming_N27–H32_Å": 1.04, "bonded": "Sc to 4 Sc and 1 Si; N to 1 Sc (×3); C to 2 Sc"}, "after": {"eV_against_the_top_on_the_structures_mesh": -0.05, "parting_Sc1–N21_Å": 3.64, "forming_N27–H32_Å": 1.04, "bonded": "Sc to 4 Sc and 1 Si; N to 1 Sc (×4); C to 2 Sc"}}, "at_the_top": {"bonds_to_the_slab_Å": {"Sc1–Si(s)": [2.61], "Sc1–Sc(s)": [3.25, 3.26, 3.29, 3.32], "N6–Sc(s)": [2.15], "C7–Sc(s)": [2.47, 2.52], "N12–Sc(s)": [2.14], "N21–Sc(s)": [2.36]}, "own_bonds_Å": {"Sc1–N6": 2.12, "C2–N6": 1.47, "Sc1–C7": 2.48, "N6–C7": 1.48, "C7–C8": 1.52, "Sc1–N12": 2.13, "C7–N12": 1.49, "Sc1–C13": 2.81, "N12–C13": 1.46, "C17–N21": 1.47, "N21–C22": 1.32, "C22–C23": 1.5, "C22–N27": 1.37, "N27–C28": 1.46}, "bader_charge_e": -0.88, "bader_charges_e": {"Sc1": 1.22, "C2": 0.31, "N6": -1.21, "C7": 0.19, "C8": 0.02, "N12": -1.2, "C13": 0.31, "C17": 0.29, "N21": -1.22, "C22": 0.98, "C23": 0.01, "N27": -1.15, "C28": 0.34}, "work_function_eV": {"clean": 2.94, "with_it": 2.37}, "d_band_centre_of_the_bonded_atoms_when_clean_eV": 1.38, "moment_of_the_cell_μB": 0.65, "largest_move_of_a_slab_atom_Å": 0.35, "wavenumbers_cm-1": "39i 59 61 69 74 82 86 105 112 113 117 132 155 158 173 178 197 205 231 249 261 268 285 293 309 315 324 385 391 461 498 506 553 554 613 646 683 765 783 956 991 992 1011 1020 1022 1053 1059 1069 1071 1087 1097 1101 1108 1127 1139 1153 1319 1341 1351 1358 1382 1388 1393 1402 1406 1412 1421 1424 1424 1428 1438 1444 1445 1446 1451 1460 1540 2622 2818 2827 2857 2903 2909 2914 2917 2932 2933 2953 2969 2976 2978 2987 2997 3006 3006 3060", "structure_Å": "Sc1 0.00 0.00 2.10; C2 0.66 2.61 3.58; H3 0.39 2.00 4.47; H4 0.36 3.65 3.79; H5 1.76 2.60 3.48; N6 0.08 2.11 2.33; C7 -1.39 2.05 2.15; C8 -2.13 3.17 2.85; H9 -1.76 4.15 2.51; H10 -2.03 3.15 3.96; H11 -3.21 3.12 2.61; N12 -2.00 0.71 2.35; C13 -2.30 0.28 3.71; H14 -3.04 -0.54 3.70; H15 -1.39 -0.13 4.25; H16 -2.68 1.09 4.34; C17 -1.95 -3.15 2.87; H18 -2.04 -2.95 3.95; H19 -2.54 -2.40 2.33; H20 -2.42 -4.14 2.69; N21 -0.57 -3.11 2.40; C22 0.27 -3.91 3.04; C23 -0.15 -4.77 4.20; H24 -0.44 -4.15 5.07; H25 -1.04 -5.37 3.93; H26 0.64 -5.45 4.51; N27 1.56 -4.02 2.60; C28 2.67 -4.42 3.46; H29 3.59 -4.28 2.88; H30 2.74 -3.80 4.37; H31 2.61 -5.48 3.74; H32 1.81 -3.30 1.89; Si(s) -0.07 0.12 -0.50; Sc(s) -2.59 0.83 0.30; Sc(s) 0.07 2.73 0.28; Sc(s) 2.57 -0.39 0.04; Sc(s) -0.37 -2.54 0.11"}}, "notes": ["Whatever has over nine atoms other than H is in a wider cell than the rest. Each energy is taken against its own cell's clean slab."], "run_times": ["a search for a fragment's poses with the learned potential PET-MAD (119 atoms): 1,227 s on 16 vCPUs (Intel Xeon).", "a search for a step's saddles with the learned potential PET-MAD (120 atoms): 3,277 s on 16 vCPUs (AMD EPYC).", "rev-vdW-DF2 search for a saddle and its ends in our DFT code, with the learned potential PET-MAD choosing the steps (120 atoms): 9,396 s on 16 vCPUs (AMD EPYC).", "rev-vdW-DF2 relaxation of a slab in our DFT code (88 atoms): 95 s on 16 vCPUs (Intel Xeon).", "rev-vdW-DF2 single point on a slab in our DFT code, with a search for lower electronic states, 3 runs (88 to 120 atoms): 84 to 616 s each on 16 vCPUs (AMD EPYC, Intel Xeon).", "r²SCAN+rVV10 single point on a slab in our DFT code, with a search for lower electronic states, 2 runs (88 to 120 atoms): 126 to 573 s each on 16 vCPUs (AMD EPYC).", "optB88-vdW single point on a slab in our DFT code, with a search for lower electronic states, 2 runs (88 to 120 atoms): 48 to 409 s each on 16 vCPUs (AMD EPYC, Intel Xeon).", "RPBE single point on a slab in our DFT code, with a search for lower electronic states, 2 runs (88 to 120 atoms): 42 to 902 s each on 16 vCPUs (AMD EPYC, Intel Xeon).", "searches for saddles and their ends with a learned potential, and not DFT (120 atoms): 38 s on one shared H100.", "rev-vdW-DF2 force constants of an adsorbate by finite differences in our DFT code, 6 runs (120 atoms): 1,011 to 3,041 s each on 16 vCPUs (AMD EPYC, Intel Xeon)."]}